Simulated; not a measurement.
{"property": "formation energy and charge levels of a defect in a 2D semiconductor or insulator", "host": "monolayer MoSe₂ (2H)", "formula": "MoSe2", "defect": "Mn on a site of Se", "symbol": "Mn_Se", "series": ["Atoms on a site of Se, in monolayer MoSe₂, with what is put in changing", "Monolayers with Mn on the site of an anion, with the host changing"], "method": "Plane-wave PAW DFT in our DFT code, on a free-standing monolayer that repeats only in its plane, with no symmetry and no vibrations. r²SCAN+rVV10 made 84 rough relaxations in a cell of 48 sites at one k-point, from different sites, remade bonds, random moves and net spins, and from the lowest neutral shapes among 120 relaxations in a learned potential. The search had no starts from the learned potential PET-MAD. In 3,051 other cases its starts gave a neutral form over 0.1 eV (4% of a typical gap) below the other first starts' in 1.0%, and such a form of another defect in 2.4%. That test covered only neutral states. r²SCAN+rVV10 relaxed the lowest few at each charge in the main cell of 108 sites at Γ, and HSE06, which has no dispersion here, relaxed the lowest few of those, and each charge's shape at the next. r²SCAN+rVV10 also tried HSE06's lowest. rev-vdW-DF2 relaxed only r²SCAN+rVV10's lowest, or failing that HSE06's. Each of these three functionals has its own lattice, which is held. Forces were brought under 0.025 eV/Å. The charges from −2 to +2 were tried. The screened hybrid is a single point on HSE06's structure. It is r²SCAN with a share of exact exchange that follows the sheet's calculated screening, from 6% at short range to 100% at long range. Spin–orbit coupling is only in the values that name it, which are single points with any moment along the normal. Each listed charge's lowest state in the main cell was tested by our DFT code's search for lower electronic states. A charged cell is corrected to a lone defect by our own form of the dielectric-slab correction (after Komsa and others, Phys. Rev. X 4, 031044), with r²SCAN+rVV10's static polarisabilities and the far atoms' potentials.", "lab_check_and_known_error": "This kind missed its lab check for levels, sites and ionisation energies, and passed it for the type of doping. The levels were measured by tunnelling in Mo and W dichalcogenides on substrates, while these sheets are free, and are themselves uncertain by 0.1 to 0.35 eV. With spin–orbit shifts added, HSE06's one-electron levels missed 21 measured depths by 0.30 eV on average (14% of the gap, against a mark of 10%), mostly by being shallower, and ordered 87% of clearly different pairs rightly. Its charge transition levels missed 12 by 0.29 eV (15%), the screened hybrid's by 0.27 (14%), and both ordered only 55% rightly. HSE06 had the measured type of doping in 24 of 26 cases, and the site, shape or spin in 10 of 14, some of them measured on thicker crystals, and two hosts' ionisation energies missed by 3% on average. Before doubtful measurements were set aside those were 25 of 29, 10 of 15 and, for three hosts, 6%. No formation energy was checked against a measurement. In r²SCAN+rVV10, and mostly in Mo and W dichalcogenides, a cell about twice as large moved formation energies and levels by 0.02 eV on average (under 1% of the mean energy or gap), though a shallow carrier's can move by 0.2. In that functional VASP repeated 49 formation energies to 0.02 eV on average (0.7% of their mean size), and 99 levels to under 0.01 eV (0.3% of the gap). In 59 cases from across this kind, a search with three times the starts found an HSE06 state that was over 0.1 eV lower (4% of a typical gap) at 10 of 195 charges, by up to 0.85 eV, though at none in a Mo or W dichalcogenide.", "definitions": "A defect counts as named while its guests stay near their sites and no other atom leaves its own by most of a bond. Other defects of the same atoms, such as swaps, weren't searched in full. Charge transition levels are thermodynamic, between the lowest shapes and spins found at each charge, and include the weakly screened energy of charging a sheet in vacuum. Of the band gaps, only the screened hybrid's and G₀W₀'s have that energy too, so a level just beyond another method's edge (a negative depth) can be inside a free sheet's gap. The screened hybrid's depths can be a few tenths of an eV too large, as its gap is mostly wider than G₀W₀'s and lacks spin–orbit coupling. A substrate or a dielectric would narrow the gap, and make donors and acceptors shallower. A carrier spreads over the cell if its mean weight on the outer half of the atoms is over 60% of that on all. A charge that is only such a carrier isn't counted, and a method that doesn't hold a charge has no value for its levels. A defect that is positive at mid-gap acts as a donor, and one that is negative as an acceptor, while a neutral one may still be a deep trap. There two charges are given where a level lies within 0.1 eV, and a neutral defect's spread carrier counts as given up. The screening length is 2π times the in-plane polarisability. One-electron levels are Kohn–Sham eigenvalues above that method's valence band, aligned by the far atoms with no charge correction. They're among the ten bands on either side of the last filled one, less those that spread over the cell. Without spin or spin–orbit coupling each holds two electrons. HSE06's solid reservoirs have r²SCAN+rVV10's cells, which are scaled to its own minimum unless they hold layers, chains or molecules. In a limit that is rich in one of the host's elements, the monolayer sets the other's, and no further compound is considered. A method in which the monolayer is unstable against its elements has no such limits. Heights count from the bent sheet, and nearest atoms are in Å from the defect's middle, with z along the normal. Moments are Hirshfeld's. A small v is a vacancy.", "notes": ["The functionals differ over magnetic metals, and HSE06 suits them least, so formation energies from metallic Mn are less sure, though the levels don't rest on that. In HSE06, r²SCAN+rVV10 and rev-vdW-DF2 that metal has 4.0, 2.8 and 0.5 μB, and a cohesion of 2.3, 3.3 and 4.0 eV an atom.", "Mn_Se(+1) has opposed moments in HSE06, which favours them, so it may be a broken-symmetry stand-in for the true spin state. Its largest moment is 4.5 μB there, and 4.2 in r²SCAN+rVV10.", "Mn_Se(0) has opposed moments in HSE06, which favours them, so it may be a broken-symmetry stand-in for the true spin state. Its largest moment is 4.3 μB there, and 4.1 in r²SCAN+rVV10.", "Mn_Se(-1) has opposed moments in HSE06, which favours them, so it may be a broken-symmetry stand-in for the true spin state. Its largest moment is 4.4 μB there, and 4.2 in r²SCAN+rVV10.", "At the charge +2, HSE06 didn't hold a further hole at the defect.", "In r²SCAN+rVV10 the level to the charge -2 lies well inside the conduction band, and isn't listed.", "In HSE06 the charge +1 is stable over less than 0.15 eV, which is within the method's error."], "host_values": {"lattice_constants_Å": {"HSE06": [3.281], "r²SCAN+rVV10": [3.304], "rev-vdW-DF2": [3.304]}, "bonds_in_HSE06_Å": {"Mo–Se": [2.51]}, "band_gap_eV": {"HSE06": 1.98, "screened hybrid": 2.44, "r²SCAN+rVV10": 1.57, "rev-vdW-DF2": 1.49, "r²SCAN+rVV10 with spin–orbit coupling": 1.46, "G₀W₀ from r²SCAN, on HSE06's structure": 2.18}, "valence_band_from_the_vacuum_eV": {"HSE06": -5.72, "screened hybrid": -5.99, "r²SCAN+rVV10": -5.58, "rev-vdW-DF2": -5.53, "r²SCAN+rVV10 with spin–orbit coupling": -5.48}, "static_screening_length_in_r²SCAN+rVV10_Å": 49.5, "carriers_trapped_by_the_perfect_sheet": {"about": "In the same cells and methods, the sheet with no defect was searched for a pair of holes or of electrons that traps itself, from joined atoms and broken bonds, and in HSE06 for a single carrier, from a few distortions. A positive depth means that they are lower trapped than in the band, and a negative one that the state is metastable. No barrier to trapping was calculated, and none of this was checked against a measurement.", "states": [{"carriers": "an electron", "structure_in_HSE06": "No bond is made or broken. The largest moment is 0.53 μB, on Mo.", "transition": "(0/-1)", "below_the_conduction_band_eV": {"HSE06": -0.29, "screened hybrid": -0.07}}]}, "formation_energy_eV_per_formula_unit": {"HSE06": -2.31, "r²SCAN+rVV10": -2.05, "rev-vdW-DF2": -1.85}}, "formation_energy_when_neutral_eV": {"from α-Mn and solid Se (P3_121)": {"HSE06": 2.26, "r²SCAN+rVV10": 2.68, "rev-vdW-DF2": 3.26}, "on the two limits": "They are lower bounds, since a guest's own compounds with the host's elements may form first, which can raise them by several eV.", "Mo-rich, with Mn from α-Mn": {"HSE06": 1.1, "r²SCAN+rVV10": 1.65, "rev-vdW-DF2": 2.33}, "Se-rich, with Mn from α-Mn": {"HSE06": 2.26, "r²SCAN+rVV10": 2.68, "rev-vdW-DF2": 3.26}}, "charge_with_the_Fermi_level_at_mid_gap": {"HSE06": "0", "screened hybrid": "0", "r²SCAN+rVV10": "0", "rev-vdW-DF2": "0"}, "charges_stable_within_the_gap": {"HSE06": [1, 0, -1], "screened hybrid": [1, 0, -1]}, "charge_transition_levels": [{"transition": "(+1/0)", "from_the_vacuum_eV": {"HSE06": -5.62, "screened hybrid": -5.64, "r²SCAN+rVV10": -5.67, "rev-vdW-DF2": -5.68, "r²SCAN+rVV10 with spin–orbit coupling": -5.66}, "above_the_valence_band_eV": {"HSE06": 0.11, "screened hybrid": 0.35, "r²SCAN+rVV10": -0.09, "rev-vdW-DF2": -0.15, "r²SCAN+rVV10 with spin–orbit coupling": -0.18}, "below_the_conduction_band_eV": {"HSE06": 1.87, "screened hybrid": 2.09, "r²SCAN+rVV10": 1.66, "rev-vdW-DF2": 1.64, "r²SCAN+rVV10 with spin–orbit coupling": 1.64}}, {"transition": "(0/-1)", "from_the_vacuum_eV": {"HSE06": -3.94, "screened hybrid": -3.93, "r²SCAN+rVV10": -3.99, "rev-vdW-DF2": -4.01, "r²SCAN+rVV10 with spin–orbit coupling": -3.98}, "above_the_valence_band_eV": {"HSE06": 1.79, "screened hybrid": 2.05, "r²SCAN+rVV10": 1.59, "rev-vdW-DF2": 1.52, "r²SCAN+rVV10 with spin–orbit coupling": 1.5}, "below_the_conduction_band_eV": {"HSE06": 0.19, "screened hybrid": 0.38, "r²SCAN+rVV10": -0.02, "rev-vdW-DF2": -0.03, "r²SCAN+rVV10 with spin–orbit coupling": -0.04}}], "agreement_of_the_methods": "HSE06, r²SCAN+rVV10 and rev-vdW-DF2 agree on the sign of the formation energy from the elements, and span 1.00 eV, or 31% of the largest. HSE06, screened hybrid, r²SCAN+rVV10 and rev-vdW-DF2 agree on its charge at mid-gap. From the vacuum, the 4 functionals' (+1/0) levels span 0.06 eV, or 3% of HSE06's gap. From the vacuum, the 4 functionals' (0/-1) levels span 0.08 eV, or 4% of HSE06's gap.", "states": [{"charge": 1, "method": "HSE06", "net_spin_μB": 4, "structure": "One Mn lies 0.35 Å outwards and 0.46 Å sideways from a site of Se, with 3 Mo at 2.69 (×2) and 3.03 Å and 2 Se at 2.82 Å.", "largest_moments_μB": ["Mn 4.47", "Mo -0.44", "Mo -0.44", "Mo 0.18", "Mo 0.09", "Mo 0.05", "Mo 0.05"], "Bader_charges_e": ["Mn +0.78"], "one_electron_levels_in_the_gap_eV": {"HSE06": ["1.36: up, empty, 67% on Mo, 26% on Se, 7% on Mn", "1.47: up, empty, 64% on Mo, 27% on Se, 8% on Mn", "1.87: up, empty, 41% on Mo, 32% on Mn, 26% on Se", "0.95: down, empty, 60% on Mo, 25% on Se, 15% on Mn"], "r²SCAN+rVV10 with spin–orbit coupling": ["0.40: empty", "0.88: empty", "0.97: empty"]}, "charge_correction_eV": 0.78, "nearest_atoms": ["Mn 0.00 0.00 1.93", "Mo -1.96 1.13 -0.09", "Mo -0.43 -1.66 -0.15", "Mo 1.22 1.20 -0.15", "Se 2.79 0.24 1.61", "Se 1.19 -2.54 1.61", "Se -1.97 2.99 1.60", "Se -3.58 0.21 1.60", "Se 1.21 3.02 1.59", "Se -2.02 -2.56 1.59", "Se -0.39 0.22 -1.79", "Mo 2.85 -1.65 -0.05"], "next_states_found": [{"higher_by_eV": {"HSE06": 0.51}, "net_spin_μB": 6, "structure": "One Mn lies 0.44 Å outwards and 0.46 Å sideways from a site of Se, with 3 Mo at 2.78 (×2) and 3.07 Å and 2 Se at 2.83 Å."}]}, {"charge": 0, "method": "HSE06", "net_spin_μB": 3, "structure": "One Mn lies 0.22 Å outwards from a site of Se, with 3 Mo at 2.70 Å.", "largest_moments_μB": ["Mn 4.34", "Mo -0.52", "Mo -0.52", "Mo -0.52", "Mo 0.10", "Mo 0.10", "Mo 0.10"], "Bader_charges_e": ["Mn +0.71"], "one_electron_levels_in_the_gap_eV": {"HSE06": ["1.73 (×2): up, empty, 64% on Mo, 26% on Se, 10% on Mn"], "r²SCAN+rVV10 with spin–orbit coupling": ["1.23 (×2): empty"]}, "nearest_atoms": ["Mn 0.00 0.00 1.79", "Mo -1.64 0.94 -0.14", "Mo 0.00 -1.88 -0.14", "Mo 1.63 0.94 -0.14", "Se 1.60 -2.77 1.59", "Se 3.20 0.00 1.59", "Se -1.60 2.78 1.59", "Se 1.59 2.78 1.59", "Se -3.20 -0.01 1.59", "Se -1.61 -2.77 1.59", "Se 0.00 0.00 -1.78"], "next_states_found": [{"higher_by_eV": {"HSE06": 0.55}, "net_spin_μB": 5, "structure": "One Mn lies 0.30 Å outwards and 0.20 Å sideways from a site of Se, with 3 Mo at 2.69 (×2) and 2.95 Å and 2 Se at 3.05 Å. Its moments are opposed (a broken-symmetry state), so this isn't a true gap between multiplets."}]}, {"charge": -1, "method": "HSE06", "net_spin_μB": 4, "structure": "One Mn lies 0.16 Å outwards and 0.06 Å sideways from a site of Se, with 3 Mo at 2.68 Å.", "largest_moments_μB": ["Mn 4.41", "Mo -0.57", "Mo -0.14", "Mo 0.14", "Mo 0.13", "Mo -0.12"], "Bader_charges_e": ["Mn +0.70"], "one_electron_levels_in_the_gap_eV": {"HSE06": ["1.15: up, filled, 64% on Mo, 25% on Se, 11% on Mn", "1.94: up, empty, 70% on Mo, 23% on Se, 7% on Mn", "0.30: down, filled, 61% on Mo, 27% on Se, 12% on Mn", "0.38: down, filled, 59% on Mo, 25% on Se, 16% on Mn"], "r²SCAN+rVV10 with spin–orbit coupling": ["0.26: filled", "0.31: filled", "1.12: filled", "1.43: empty"]}, "charge_correction_eV": 0.67, "nearest_atoms": ["Mn 0.00 0.00 1.74", "Mo 0.00 -1.93 -0.13", "Mo 1.70 0.85 -0.15", "Mo -1.70 0.86 -0.15", "Se 1.61 2.69 1.58", "Se -1.61 2.69 1.58", "Se -1.62 -2.81 1.59", "Se 1.62 -2.81 1.59", "Se 3.24 -0.08 1.60", "Se -3.24 -0.07 1.60", "Se 0.00 -0.05 -1.76"], "next_states_found": [{"higher_by_eV": {"HSE06": 0.42}, "net_spin_μB": 6, "structure": "One Mn lies 0.24 Å outwards and 0.20 Å sideways from a site of Se, with 3 Mo at 2.66, 2.73 and 2.86 Å and 2 Se at 3.02 and 3.07 Å."}]}], "lowest_neutral_shapes_of_the_search": [{"method": "r²SCAN+rVV10, roughly, in the small cell", "above_the_lowest_eV": 0.0, "net_spin_μB": 3, "structure": "One Mn lies 0.14 Å outwards from a site of Se, with 3 Mo at 2.65 Å."}, {"method": "r²SCAN+rVV10, roughly, in the small cell", "above_the_lowest_eV": 0.61, "net_spin_μB": 5, "structure": "One Mn lies 0.24 Å outwards and 0.30 Å sideways from a site of Se, with 3 Mo at 2.63 (×2) and 2.98 Å and 2 Se at 2.98 Å."}], "run_times": ["r²SCAN+rVV10 single point in our DFT code (48 atoms): 16 s on 4 vCPUs (AMD EPYC).", "r²SCAN+rVV10 rough relaxations of the search, up to eight in turn, in our DFT code, 21 runs (48 atoms): 66 to 2,932 s each on 4 vCPUs (AMD EPYC 9755).", "relaxations with a learned potential, and not DFT (48 atoms): 2 s on one shared H100.", "r²SCAN+rVV10 single point in our DFT code, 5 runs (108 atoms): 37 to 203 s each on 16 vCPUs (AMD EPYC, AMD EPYC 9755).", "r²SCAN+rVV10 relaxation in our DFT code, 13 runs (108 atoms): 148 to 731 s each on 16 vCPUs (AMD EPYC 9755, Intel Xeon 6975P-C).", "HSE06 single point in our DFT code (108 atoms): 18 s on one H200.", "HSE06 relaxation in our DFT code, 9 runs (108 atoms): 18 to 25 s each on one H100.", "HSE06 search for a lower electronic state in our DFT code, 3 runs (108 atoms): 50 to 138 s each on one H100.", "r²SCAN+rVV10 search for a lower electronic state in our DFT code, 3 runs (108 atoms): 438 to 520 s each on 16 vCPUs (AMD EPYC 9755).", "screened hybrid single point in our DFT code (108 atoms): 23 s on one H200.", "screened hybrid single point with a search for a lower electronic state in our DFT code, 3 runs (108 atoms): 106 to 122 s each on one H100.", "rev-vdW-DF2 single point in our DFT code (108 atoms): 30 s on 16 vCPUs (AMD EPYC).", "rev-vdW-DF2 relaxation with a search for a lower electronic state in our DFT code, 3 runs (108 atoms): 297 to 639 s each on 16 vCPUs (AMD EPYC 9755).", "r²SCAN+rVV10 spin–orbit single point in our DFT code (108 atoms): 14 s on one H200.", "r²SCAN+rVV10 spin–orbit single point with a search for a lower electronic state in our DFT code, 3 runs (108 atoms): 42 to 46 s each on one H100."]}